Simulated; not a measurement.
{"formula": "Sc4MgAgIn2", "space_group": "R-3m", "property": "optical response and colour of a metal", "method": {"name": "r²SCAN", "program": "dft", "known_error": "In our tests on 21 metals, its reflectance near 633 nm missed the measured one by 4 percentage points in the median, but by 19 to 28 in copper, TiN and AuAl₂, and in an earlier test by 38 in VN."}, "notes": ["The spectrum is that of independent particles, without local fields or spin–orbit coupling. The free electrons' damping isn't calculated, but taken as 0.1 eV. The transitions between bands are smeared by 0.1 eV, and their lifetimes, which would smooth peaks and dips, are left out.", "A reflectance is a flat surface's at normal incidence, and the colour is that of its mirror reflection in daylight. They and ε are means over polarisations. The film is free-standing and has that mean ε, and the sunlight is AM1.5G. The sphere is far smaller than the wavelength, and a value for a range is a mean over photon energy.", "These are the figures of the magnetic order that is given, and can change much with that order. The plasma energy and colour can be far off if the moments are false.", "The lowest plasmon is taken as the first energy at which ε₁ rises through zero with an ε₂ under 2, or under 5 if that zero is sharp. The strongest peak of energy loss can lie far higher. Over 8 eV ε₁ often grazes zero, so the plasmon can be many eV wide, and another zero could have counted. Its energy hasn't been tested against measurement."], "caution": "The crystal's structure or ground state is in some doubt; see the notes after the results.", "values": {"unscreened_plasma_energy_of_free_electrons_eV": 2.36, "polarisation_of_plasmon_and_onset": "none, as they are those of the mean ε", "lowest_plasmon_eV": 12.3, "interband_onset_eV": null, "reflectance_percent": {"450 nm": 46, "550 nm": 51, "633 nm": 54, "650 nm": 54}, "permittivity_at_633_nm": {"ε1": -1.7, "ε2": 18}, "interband_ε2": {"0.5 eV": 41, "0.75 eV": 32, "1 eV": 28, "1.25 eV": 27, "1.5 eV": 26, "2 eV": 17, "3 eV": 9.3, "5 eV": 7.8}, "plasmonic_quality_−ε1/ε2_at_633_nm": 0.1, "colour_CIELAB": {"L*": 77, "a*": 0, "b*": 4, "C*": 4}, "sunlight_absorbed_by_an_opaque_piece_percent": 47, "daylight_through_a_10_nm_film_percent": 29, "width_of_hyperbolic_range_eV": 0.0, "absorption_of_a_small_sphere_in_water_um2_per_um3": {"400 to 700 nm": 20, "700 to 1350 nm": 5.1}, "mean_interband_ε2_from_800_to_2500_nm": 30}, "structure": {"cell": {"a": 4.977, "c": 24.385}, "sites": [["Sc", "6c", 0, 0, 0.1292], ["Sc", "6c", 0, 0, 0.3802], ["Mg", "3a", 0, 0, 0], ["Ag", "3b", 0, 0, 0.5], ["In", "6c", 0, 0, 0.2548]], "relaxed_in": "r²SCAN", "starting_structure": "a calculated one from the Alexandria database"}, "ground_state": {"method": "r²SCAN", "program": "dft", "energy_above_hull_meV_per_atom": 18, "magnetic_order": "ferromagnetic", "kind_of_order_is_decided_in_this_method": false}, "notes_on_the_results": {"notes": ["The free electrons' plasma energy is 2.36 eV (2.3 across c and 2.4 along c). The mean ε₁ first rises through zero at 0.38 eV, but with an ε₂ of 46 that is too damped to count as a plasmon. The lowest zero that is sharp, or has little loss, is the plasmon at 12.30 eV.", "Up to 8 eV, the mean ε₂ of the transitions between bands has a local peak of 13 at 5.6 eV. It is already over 1 at 0.3 eV, the lowest energy that is looked at, so no onset is given. A clear window, in which it stays under 1 just above the plasmon, is looked for only where the plasmon lies under 5 eV.", "Between 0.5 and 5 eV, a small sphere of it in water absorbs with its most prominent peak at 4.80 eV, where its cross-section for each volume is 51 μm² per μm³ and ε is 0.77 + 7.5i. The sphere's plasmon needs ε₁ near −3.5 and a small ε₂.", "From 3.08 eV to 3.42 eV, ε₁ is negative for one polarisation and positive for another, and that is the widest of several such stretches. But to count as hyperbolic it has to be larger in size than ε₂ in both, and no such range is 0.05 eV wide. Within that stretch it comes nearest at 3.24 eV, where ε is 0.98 + 8.5i across c and −0.91 + 8.1i along c.", "The remaining notes are on the crystal's structure and ground state.", "The magnetic order is undecided, since the lowest states are too close to rank with confidence. DFT often gives a metal weak moments that the real one lacks, so this one's may not be real."]}, "run_times": {"this_property": ["r²SCAN single point with independent-particle optics (8 atoms, 500 k-points, 121 bands, k·p interpolation between the k-points, spin-polarised): 2.8 min on 4 vCPUs (AMD EPYC)."]}}